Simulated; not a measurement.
{"formula": "LaAu3Sn", "space_group": "Cmcm", "property": "Bader charges", "method": {"name": "r²SCAN, with Bader's analysis of the density", "program": "our DFT code", "known_error": "In our tests on over 100 crystals, our DFT code's and VASP's mean charges of an element differed by 0.01 e in the median, and by about 0.3 e at most, in perchlorates, where our DFT code's match a calculation with all the electrons."}, "notes": ["Sites are numbered by element in the order of the structure's list, and are given only where an element's atoms differ by 0.05 e or more.", "A Bader charge is not an oxidation state: in a salt it's usually smaller, and in an alloy it also counts how the atoms share the space.", "Our own script averages the atoms' charges, and gives any maximum of the density on a bond between two like atoms of a non-metal or metalloid to those atoms.", "Electrons between the atoms, as in an electride, count as an atom's unless the density has a maximum there.", "The values leave out spin–orbit coupling."], "values": {"mean_charges_e": {"La": 1.71, "Au": -0.8, "Sn": 0.7}, "charges_of_unlike_sites_e": {"Au1": -0.87, "Au2": -0.82, "Au3": -0.72}, "mean_basin_volumes_Å3": {"La": 21.8, "Au": 24.9, "Sn": 20.7}}, "structure": {"cell": {"a": 3.837, "b": 27.299, "c": 4.475}, "sites": [["La", "4c", 0, 0.0792, 0.25], ["Au", "4c", 0, 0.3718, 0.25], ["Au", "4c", 0, 0.4715, 0.25], ["Au", "4c", 0, 0.6927, 0.25], ["Sn", "4c", 0, 0.7941, 0.25]], "relaxed_in": "r²SCAN", "starting_structure": "a calculated one from the Alexandria database"}, "ground_state": {"method": "r²SCAN", "program": "our DFT code", "energy_above_hull_meV_per_atom": 71, "magnetic_order": "none"}, "run_times": {"this_property": ["Our DFT code, r²SCAN single point with Bader charges (10 atoms, 495 k-points): 19 s on 16 vCPUs (Intel Xeon)."]}}